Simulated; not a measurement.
{"formula": "Zr2VN2", "space_group": "C2/m", "property": "orbital make-up of the electronic states", "method": {"name": "r²SCAN, with Löwdin's projections of the states", "program": "our DFT code", "known_error": "In our tests on 61 crystals, our DFT code and VASP agreed within 0.05 eV on a centre and 1 point on a share nine times in ten, but another choice of orbitals often changes a share by 10 to 60% of itself, and typically moves a centre by 0.1 eV, or by 0.3 for an early metal's d and 0.7 for a metal's p."}, "notes": ["Our DFT code projects the states on free atoms' orbitals, made orthogonal by Löwdin's method, and our own script averages over energy, so counts and shares are approximate.", "A shell's centre is the mean energy of the middle 80% of its filled states, over all its element's atoms, and its marks are the means around their 10% and 90% points. Its count includes its share of the bonds, so a formally empty shell has one too.", "What a shell has below the lowest energy that is counted, as in the 2s bands of N, O and F, is left out, so its count can be short.", "Energies are from the Fermi level, and states are counted down to −12 eV. A shell may have gaps between its marks, so its centre is a mean and needn't be a level. Weight in a distant band can pull a mark far out, and the centre too.", "Densities of states are of both spins, and are converged to about 5%, except beside narrow peaks and in dips. Those at the Fermi level are averaged over about 0.1 eV, so beside a steep edge they take in its tail.", "The rest of the states lies in shells that aren't named, such as most elements' outer s, or in no orbital, as between the atoms. Most metals' empty p shells aren't projected on, so their neighbours' counts and shares take in part of that weight."], "values": {"filled_shells": {"Zr 4d": {"electrons_per_atom": 2.6, "centre_eV": -3.16, "lower_mark_eV": -6.3, "upper_mark_eV": -0.7}, "V 3d": {"electrons_per_atom": 3.7, "centre_eV": -2.1, "lower_mark_eV": -5.8, "upper_mark_eV": -0.3}, "N 2p": {"electrons_per_atom": 4.1, "centre_eV": -5.35, "lower_mark_eV": -6.6, "upper_mark_eV": -4.0}}, "states_at_the_fermi_level_per_eV_per_atom": 0.38, "mean_states_per_eV_per_atom_in_ranges_from_the_fermi_level": {"−1.5 to 0 eV": 0.5, "−0.3 to 0 eV": 0.43, "0 to 0.3 eV": 0.37, "0 to 1.5 eV": 0.55}, "shares_at_the_fermi_level_percent": {"V 3d": 53, "Zr 4d": 33, "N 2p": 9, "the rest": 5}, "states_at_the_fermi_level_per_eV_per_atom_of_its_element": {"Zr 4d": 0.31, "V 3d": 1.01, "N 2p": 0.087}}, "structure": {"cell": {"a": 10.047, "b": 4.643, "c": 6.149, "beta": 115.75}, "sites": [["Zr", "4i", 0.0246, 0, 0.2732], ["Zr", "4i", 0.3222, 0, 0.8911], ["V", "4i", 0.3614, 0, 0.3939], ["N", "4i", 0.1724, 0, 0.0898], ["N", "4i", 0.4923, 0, 0.7432]], "relaxed_in": "r²SCAN", "starting_structure": "a calculated one from the Alexandria database"}, "ground_state": {"method": "r²SCAN", "program": "our DFT code", "energy_above_hull_meV_per_atom": 38, "magnetic_order": "none"}, "notes_on_the_results": {"notes": ["Within 1.5 eV of the Fermi level the density of states, per eV and atom and averaged over about 0.1 eV, is highest (0.78) at +1.15 eV. Within 1.5 eV of the Fermi level it is lowest (0.30) at −0.85 eV."]}, "run_times": {"this_property": ["Our DFT code, r²SCAN single point with density of states (10 atoms, 567 k-points, 3,072-point k-mesh for the density of states): 36 s on 16 vCPUs (AMD EPYC)."]}}